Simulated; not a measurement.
{"property": "capture of carriers at a defect's level", "host": "α-Al₂O₃", "formula": "Al2O3", "space_group": "R-3c", "defect": "C on a site of O", "symbol": "C_O", "level": "(+1/0)", "series": ["Capture at the levels of C_O in α-Al₂O₃", "Capture at the (+1/0) level of C_O in α-Al₂O₃, alone and with a neighbouring defect", "Capture at the (+1/0) level of defects on a site of O in α-Al₂O₃", "Capture at the (+1/0) level of C on an anion's site, in several hosts"], "method": "Every value is calculated by DFT, and not measured, in our plane-wave PAW DFT code. Each is under its method's name: the screened hybrid HSE06; DD-r²SCAN, which is r²SCAN with a share of 1/ε∞ = 0.322 of unscreened exact exchange; the middle-range hybrid HISS; or plain r²SCAN, whose gap is too narrow. The cell has 190 sites, on r²SCAN's lattice, with one mean-value k-point and smooth cutoffs centred on 510 eV (HSE06 and HISS) and 540 eV (DD-r²SCAN and r²SCAN). Each charge's start came from a search of many sites, shapes and spins in r²SCAN and HSE06, on an earlier build. HSE06 relaxed those starts. To find two states that a downhill path joins, one charge's structure is then given the other charge and relaxed. Each method relaxed both states at those spins, and followed each along the line through the minima, with closed shells kept unpolarised. Lower electronic states were searched for at both minima's structures, and not at the other points. The points take a looser SCF tolerance than the default, which moved a test's energy by under 0.2 meV. Where the carrier leaves its orbital on the defect, the difference of the two curves is extended as a straight line. Levels have Kumagai and Oba's correction (Phys. Rev. B 89, 195205), and count from that method's own band edges. The ions beyond the cell are added, as a second vibration that a point charge displaces, to the relaxation energies, Huang–Rhys factors, light, barriers and cross-sections. Cross-sections follow Alkauskas, Yan and Van de Walle (Phys. Rev. B 90, 075202), on each method's anharmonic curves. All take HSE06's electron–phonon coupling with the bands within 26 meV of the edge, uncorrected for the cell's charge, and a point charge's Sommerfeld factor at HSE06's harmonic mean mass. That analysis is by our own code. There is no spin–orbit coupling, dispersion term, vibrational entropy or narrowing of the gap by vibrations.", "lab_check": {"result": "This kind missed most of the marks that were set before it was compared with measurements. Only its levels passed. The figures are HSE06's, mostly for Si, Ge and GaN, and no gate oxide or silicon nitride was checked.", "levels": "Passed in HSE06 and DD-r²SCAN, and missed in the other two. 55 of 57 were found, and missed by 0.13 eV on average (10% of the gap), and by up to 0.67. DD-r²SCAN's missed by 0.13, HISS's by 0.18 and r²SCAN's by 0.28. Differences within a host missed by 0.14 eV, which is 90% of their mean size, though those over 0.2 eV had the right sign in 93% of pairs. The only three in oxides (Ga₂O₃ and ZnO) were all about 0.4 eV too shallow (34 to 71% of their depth). HSE06's gaps of GaN and AlN are 8% too narrow, and the other hybrids' 5 to 16% too wide. Oxides' gaps may be further off.", "relaxation_energies": "Missed. 20 were too large by 0.17 eV on average (53% of the measured mean), as an offset and not a factor, and the other hybrids' were larger still. In GaN about 0.07 eV of that comes from how the measured ones are defined. Changes within a host were good to 28%, and those over 0.1 eV had the right sign in 96% of pairs. Ten phonon energies were 37% too low, largely as they leave out the ions beyond the cell.", "light": "Missed. All 16 energies were too low, by 0.45 eV on average (17%; DD-r²SCAN's missed by 12% and HISS's by 11%) and by up to 1.3 in ZnO, though changes over 0.2 eV within a host all had the right sign. Ten widths in GaN were within 11% on average, but their order was unreliable.", "cross_sections": "Missed badly. 30 of 44 got a value. The 16 that release under three times their relaxation energy were off by a median factor of 10, and by up to 10⁵. The other 14 were off by a median factor of about 6,000, and by up to 10¹⁰ or more, nearly all too low, as were all 7 at attractive centres.", "barriers": "Missed. The cross-sections' own had a value for only 11, which missed by 0.02 eV on average, or as much as their size. Of the 16 classical barriers on the curves, 8 were under 0.1 eV, and the rest were 0.12 to 2.3 eV. So a high barrier or a small cross-section here doesn't show that the real capture is slow."}, "known_error": "A random sample, of 69 levels of 25 defects, was repeated in HSE06 in a cell about twice as large, at one k-point. In gaps over 2 eV the levels moved by 0.3% of the gap on average, the relaxation energies by 1.5% of their mean and the barriers by 5% of theirs. In narrower gaps those were 1.3%, 7% and 27%, the last mostly in a few cases. Cross-sections typically moved under twofold, but at worst by over 10⁵ (in Ge). By the later, fuller set of those repeats, about one in nine distances between the minima, and one in seven Huang–Rhys factors, moved by 10% or more. Searching 26 crossings in all coordinates changed their barriers by about 20% of their mean, and lowered 5 by over 0.1 eV. In a small cell, VASP's HSE06 repeated 172 sums of the two relaxation energies to 0.3% of their mean in the wider gaps, and to 0.5% in the narrower. In one more it ended in another electronic state, and was 55% higher. A barrier that rests on an extended curve is rough. Searching 61 defects again, with three times the random moves, found a lower state at 7 of their 183 stable charges (4%).", "definitions": "Q is the mass-weighted distance along the straight line from the higher charge's minimum (x = 0) to the lower's (x = 1). A charge's relaxation energy is its energy at the other's structure above its own minimum. Its phonon energy is from the cell's curvature along Q about that minimum, and its Huang–Rhys factor counts the phonons in its relaxation. A barrier on the curves is the least classical energy at which the two states meet, with the carrier at its band's edge. Tunnelling or a crossing off the line can make a real activation energy far lower, and a repulsive centre's field adds to it. Marcus's is (released − λ)²/4λ, for the mean relaxation energy λ, where the two are within twofold. A capture is inverted if it releases more than the final charge's relaxation energy. Light's energies are vertical ones, between the level and that band's edge. They're given where they lie in the gap and both charges keep the carrier on the defect, and don't show that it glows. A width is at half height, for a Gaussian. It takes one vibration along the line for all those in the cell, and so is narrower than they would give wherever soft and stiff ones both take part. A cross-section is for direct capture by many phonons alone, into one final structure, and is the coefficient over √(3kT/m), with the density-of-states mass. It leaves out capture through excited or hydrogen-like states, other vibrations, Auger capture and light, so a real one can be far larger. The carrier is taken to be in its band, though many oxides trap holes by themselves. A host's atom between the sites, with an empty site beside it, has sometimes just swung aside by about 1 Å, with its bonds whole. A small v is a vacancy.", "notes_with_values_in_HSE06_unless_they_name_another_method": ["Some of these results are doubtful; see the notes after them."], "band_gap_eV": {"HSE06": 8.11, "DD-r²SCAN": 10.15, "HISS": 9.45, "r²SCAN": 7.15}, "level_above_valence_band_eV": {"HSE06": 2.81, "DD-r²SCAN": 3.7, "HISS": 3.35, "r²SCAN": 1.88}, "distance_between_the_minima_u½Å": {"HSE06": 3.91, "DD-r²SCAN": 3.92, "HISS": 3.96, "r²SCAN": 3.77}, "longest_move_of_an_atom_Å": {"HSE06": 0.67, "DD-r²SCAN": 0.67, "HISS": 0.68, "r²SCAN": 0.64}, "part_of_each_relaxation_energy_from_ions_beyond_the_cell_eV": 0.39, "states": [{"charge": 1, "net_spin_μB": 1, "structure_in_HSE06": "One C lies 0.56 Å from a 4-fold site of O, with 1 O at 1.56 Å and 3 Al at 1.95 to 2.06 Å. Of the host's other atoms, these have drawn apart: Al–O from 1.97 to 2.79 Å.", "relaxation_energy_eV": {"HSE06": 1.86, "DD-r²SCAN": 1.88, "HISS": 2.0, "r²SCAN": 1.5}, "phonon_energy_meV": {"HSE06": 77, "DD-r²SCAN": 78, "HISS": 82, "r²SCAN": 67}, "Huang_Rhys_factor": {"HSE06": 23.0, "DD-r²SCAN": 23.0, "HISS": 23.0, "r²SCAN": 20.0}}, {"charge": 0, "net_spin_μB": 2, "structure_in_HSE06": "One C lies on a 4-fold site of O, with 4 Al at 1.94 to 2.09 Å.", "relaxation_energy_eV": {"HSE06": 4.98, "DD-r²SCAN": 5.4, "HISS": 5.52, "r²SCAN": 4.77}, "phonon_energy_meV": {"HSE06": 54, "DD-r²SCAN": 55, "HISS": 55, "r²SCAN": 54}, "Huang_Rhys_factor": {"HSE06": 89.0, "DD-r²SCAN": 95.0, "HISS": 97.0, "r²SCAN": 85.0}}], "electron_capture": {"reaction": "C_O(+1) + e⁻ → C_O(0)", "centre": "attractive", "energy_released_eV": {"HSE06": 5.3, "DD-r²SCAN": 6.45, "HISS": 6.1, "r²SCAN": 5.27}, "barrier_rests_on_an_extended_curve_in": "HSE06, DD-r²SCAN, HISS and r²SCAN", "barrier_on_the_curves_eV": {"HSE06": 0.0, "DD-r²SCAN": "0.1 to 0.3, by where the extension begins", "HISS": 0.01, "r²SCAN": 0.02}, "emitted_light_eV": {"HSE06": 0.32, "DD-r²SCAN": 1.05, "HISS": 0.57, "r²SCAN": 0.51}, "absorbed_light_that_frees_the_carrier_eV": {"HSE06": 7.16, "DD-r²SCAN": 8.33, "HISS": 8.1, "r²SCAN": 6.77}, "direct_multiphonon_cross_section_at_300_K_cm²": {"HSE06": 3.2e-14, "HISS": 2.4e-14, "r²SCAN": 1.9e-14}, "its_range_among_the_hybrids_in_decades": 0.1, "in_HSE06": {"coupling_eV_per_u½Å": 0.019, "coupling_taken_at": "C_O(0)", "Sommerfeld_factor_at_300_K": 10.0, "coefficient_at_300_K_cm³_per_s": 6.1e-07, "cross_section_cm²": {"150 K": 6.7e-14, "450 K": 2e-14}, "its_activation_energy_near_300_K_eV": -0.03}}, "hole_capture": {"reaction": "C_O(0) + h⁺ → C_O(+1)", "centre": "neutral", "energy_released_eV": {"HSE06": 2.81, "DD-r²SCAN": 3.7, "HISS": 3.35, "r²SCAN": 1.88}, "barrier_on_the_curves_eV": {"HSE06": "not found, as the level stops moving", "DD-r²SCAN": "not found, as the level stops moving", "HISS": "not found, as the level stops moving", "r²SCAN": 0.07}, "emitted_light_eV": {"HSE06": 0.95, "DD-r²SCAN": 1.81, "HISS": 1.34, "r²SCAN": 0.38}, "absorbed_light_that_frees_the_carrier_eV": {"HSE06": 7.79, "DD-r²SCAN": 9.1, "HISS": 8.87, "r²SCAN": 6.65}, "no_cross_section": "The curves give none."}, "agreement_between_methods": {"the_level_lies": {"in the gap's lower half": "HSE06, DD-r²SCAN, HISS and r²SCAN"}, "the_electron's_capture_is": {"inverted": "HSE06, DD-r²SCAN, HISS and r²SCAN"}, "the_hole's_capture_is": {"inverted": "HSE06, DD-r²SCAN, HISS and r²SCAN"}, "range_of_λ_among_the_hybrids_as_percent_of_its_mean": 9}, "atoms_in_HSE06": {"orbital_that_takes_the_carrier": "By Löwdin's projections at x = 0.5 and one k-point, which can make like atoms differ, it has 63% on C1 (mostly p) and 17% on O1 (mostly p), and 0% on the half of the atoms that is furthest from the defect.", "bonds_and_near_distances_that_change_most_Å_from_+1_to_0": ["O1–C1 1.557 → 2.738", "Al6–O1 2.785 → 1.981", "Al4–C1 2.413 → 2.091", "Al3–C1 2.064 → 1.937", "O2–Al2 1.827 → 1.950", "Al5–O1 1.974 → 1.859"], "columns": "atom | place at x = 0, in Å from the defect's middle | move to x = 1, in Å | moments at x = 0 and 1, in μB | Bader charges likewise", "nearest_atoms": ["C1 | 0.00 0.00 0.00 | -0.02 0.37 0.41 | 0.55 1.17 | -1.13 -1.69", "O1 | 0.50 -0.81 -1.23 | 0.31 -0.28 -0.52 | 0.04 0.04 | -1.43 -1.72", "Al1 | -0.91 -1.13 1.29 | 0.05 0.03 0.05 | 0.03 0.09 | 2.56 2.56", "Al2 | 1.64 0.63 -0.95 | -0.10 -0.19 -0.03 | 0.04 0.10 | 2.57 2.57", "Al3 | -0.87 1.80 -0.52 | 0.00 0.04 0.00 | 0.05 0.09 | 2.56 2.56", "Al4 | 1.60 0.29 1.78 | -0.05 0.01 0.02 | 0.05 0.10 | 2.57 2.57", "O2 | 2.31 1.66 0.41 | -0.05 -0.03 -0.01 | 0.02 0.06 | -1.73 -1.71", "Al5 | -0.92 -0.96 -2.59 | 0.08 -0.03 -0.01 | 0.01 0.01 | 2.59 2.59", "Al6 | 1.60 -2.49 -3.17 | -0.06 0.11 0.09 | 0.00 0.00 | 2.58 2.59"]}, "curves_in_HSE06": {"columns": "x | Q in u½Å | the cell's energy in eV above its own minimum, of C_O(+1) | of C_O(0). Brackets mark a point that the curve leaves out, as one charge's electrons are changing their state there or before it, and a dash one that wasn't obtained.", "points": ["-0.34 | -1.35 | 2.689 | –", "-0.28 | -1.10 | 1.460 | –", "-0.20 | -0.80 | 0.613 | –", "-0.17 | -0.68 | 0.405 | (5.547)", "0.00 | 0.00 | 0.000 | (4.586)", "0.17 | 0.65 | 0.162 | 3.263", "0.33 | 1.30 | 0.456 | 2.035", "0.50 | 1.96 | 0.750 | 1.130", "0.67 | 2.61 | 1.008 | 0.508", "0.83 | 3.26 | 1.232 | 0.132", "1.00 | 3.91 | 1.466 | 0.000", "1.17 | 4.59 | 1.859 | 0.171", "1.32 | 5.16 | 2.437 | 0.644", "1.45 | 5.68 | 3.297 | 1.456", "1.57 | 6.15 | 4.520 | 2.670"]}, "host_crystal": {"primitive_cell_Å": ["-4.7596 0.0000 0.0000", "2.3798 -4.1219 0.0000", "-2.3798 1.3740 4.3321"], "supercell_matrix": [[-2, -3, -1], [0, 2, -1], [3, 0, -1]], "nearest_image_Å": 12.7, "means_over_directions_in_r²SCAN": {"optical_permittivity": 3.1, "static_permittivity": 10.1, "mean_longitudinal_optical_phonon_meV": 108}, "masses_of_one_band_and_valley_in_HSE06": {"electron": {"density_of_states": 0.38, "harmonic_mean": 0.38}, "hole": {"density_of_states": 2.1, "harmonic_mean": 0.9}}}, "notes_on_the_results": {"notes_with_values_in_HSE06_unless_they_name_another_method": ["C_O(+1) is never the lowest charge (a negative U), by at least 0.02 eV: +2 and 0 are equal at 2.84 eV from the valence band's edge.", "At the other charge's structure C_O(+1) has a lower electronic state than the one whose values are given: by 0.05 eV in DD-r²SCAN (net spin 3 μB).", "At the other charge's structure C_O(0) has a lower electronic state than the one whose values are given: by 2.78 eV in HSE06 (net spin 0 μB), 3.05 eV in HISS (net spin 0 μB) and 2.42 eV in r²SCAN (net spin 0 μB).", "In HSE06, DD-r²SCAN and HISS the level stops moving along the line before it reaches the valence band. An excited state, which an extended curve may follow, or other motions could still take it there, so this doesn't show that holes are captured slowly.", "In HSE06, DD-r²SCAN and HISS the carrier changes its orbital on the defect between the minima. The curves keep to one orbital, so barriers beyond that change are less sure.", "In HSE06, DD-r²SCAN, HISS and r²SCAN an atom moves by over 0.6 Å, so one straight vibration describes the change only roughly."]}, "run_times": ["HSE06 relaxation and search for lower electronic states in our DFT code, 3 runs (190 atoms): 19 to 28 s each on one H100.", "HSE06 in our DFT code: both charges' relaxations, the points of both curves, and the searches for lower electronic states (190 atoms): 216 s on one H100.", "HSE06 relaxation of the perfect supercell, and band edges in the primitive cell, in our DFT code (190 atoms): 22 s on one H200.", "HSE06 electron–phonon couplings with the band edges in our DFT code (190 atoms): 170 s on one H100.", "DD-r²SCAN in our DFT code: both charges' relaxations, the points of both curves, and the searches for lower electronic states (190 atoms): 353 s on one H100.", "DD-r²SCAN relaxation of the perfect supercell, and band edges in the primitive cell, in our DFT code (190 atoms): 14 s on one H200.", "HISS in our DFT code: both charges' relaxations, the points of both curves, and the searches for lower electronic states (190 atoms): 277 s on one H100.", "HISS relaxation of the perfect supercell, and band edges in the primitive cell, in our DFT code (190 atoms): 28 s on one H200.", "r²SCAN in our DFT code: both charges' relaxations, the points of both curves, and the searches for lower electronic states (190 atoms): 663 s on 32 vCPUs (AMD EPYC).", "r²SCAN relaxation of the perfect supercell, and band edges in the primitive cell, in our DFT code (190 atoms): 12 s on 32 vCPUs (AMD EPYC)."]}